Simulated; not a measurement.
{"formula": "GeSb4S7", "space_group": "P2_1/m", "property": "Mössbauer parameters", "of": {"nucleus": "121Sb"}, "method": {"name": "r²SCAN+rVV10", "program": "dft", "known_error": "In our tests its isomer shifts missed 16 measured ones by 0.5 mm/s on average, and its quadrupole couplings missed 83 measured ones of various elements, three of them Sb's, by 10% in the median."}, "notes": ["The parameters are for atoms at rest. Velocities are for the γ ray of 37.13 keV. The coupling is eQVzz, for the ground level's tabulated quadrupole moment Q of −543 mb (Stone, IAEA, INDC(NDS)-0833, 2021). A site's number counts its element's sites in the structure's order.", "The isomer shift is against InSb, from the density at the nucleus by a straight line that is fitted to the measured shifts of 16 sites. In our tests that line put InSb itself at +0.47 mm/s, and not at zero. How well it ranks similar crystals hasn't been tested.", "Spin–orbit coupling is left out, which can move the gradients at and beside Sb. In our tests it moved some heavy elements' by next to nothing, and Bi's in Bi₂Se₃ by over half.", "The remaining notes are on the crystal's structure and ground state.", "The gap in r²SCAN+rVV10 is typically 20 to 30% too narrow, by our tests."], "caution": "The crystal's structure or ground state is in some doubt; see the notes after the results.", "structure": {"cell": {"a": 11.343, "b": 3.814, "c": 13.97, "beta": 104.97}, "sites": [["Ge", "2e", 0.1377, 0.25, 0.2924], ["Sb", "2e", 0.4245, 0.25, 0.8759], ["Sb", "2e", 0.555, 0.25, 0.613], ["Sb", "2e", 0.8378, 0.25, 0.0272], ["Sb", "2e", 0.8479, 0.25, 0.4515], ["S", "2e", 0.0099, 0.25, 0.6088], ["S", "2e", 0.026, 0.25, 0.8923], ["S", "2e", 0.261, 0.25, 0.4617], ["S", "2e", 0.3926, 0.25, 0.0434], ["S", "2e", 0.5409, 0.25, 0.3172], ["S", "2e", 0.7386, 0.25, 0.7524], ["S", "2e", 0.7467, 0.25, 0.1744]], "relaxed_in": "r²SCAN+rVV10", "starting_structure": "a guess, made by putting other elements into another crystal's structure, and relaxing or resizing it with learned potentials"}, "values": {"sites": {"Sb1": {"isomer_shift_mm_per_s": -6.25, "quadrupole_coupling_mm_per_s": 9.46, "Vzz_1e21_V_per_m2": -21.6, "asymmetry": 0.04, "Vzz_axis": "towards a neighbouring S"}, "Sb2": {"isomer_shift_mm_per_s": -4.53, "quadrupole_coupling_mm_per_s": 10.21, "Vzz_1e21_V_per_m2": -23.3, "asymmetry": 0.11, "Vzz_axis": "at 41° to its shortest bond (to S)"}, "Sb3": {"isomer_shift_mm_per_s": -5.75, "quadrupole_coupling_mm_per_s": 7.95, "Vzz_1e21_V_per_m2": -18.1, "asymmetry": 0.42, "Vzz_axis": "at 49° to its shortest bond (to S)"}, "Sb4": {"isomer_shift_mm_per_s": -6.6, "quadrupole_coupling_mm_per_s": 8.49, "Vzz_1e21_V_per_m2": -19.4, "asymmetry": 0.15, "Vzz_axis": "towards a neighbouring S"}}, "mean_isomer_shift_mm_per_s": -5.78}, "ground_state": {"method": "r²SCAN+rVV10", "program": "dft", "energy_above_hull_meV_per_atom": 25, "magnetic_order": "none"}, "notes_on_the_results": {"notes": ["By Löwdin's projections, Sb1's valence shell holds 1.87 s and 2.38 p electrons, of which the p orbital along the axis of Vzz holds 0.88 electrons, and the two across it 0.75 each on average; Sb2's valence shell holds 1.81 s and 2.47 p electrons, of which the p orbital along the axis of Vzz holds 0.97 electrons, and the two across it 0.75 each on average; Sb4's valence shell holds 1.88 s and 2.34 p electrons, of which the p orbital along the axis of Vzz holds 0.86 electrons, and the two across it 0.74 each on average. These counts move charge from anions to cations, so they compare only between sites with like neighbours, and to about 0.03 electron. In our tests such counts followed large changes of a gradient, but not always those of about 10%. In a few test crystals an s electron was worth about −19 mm/s of shift, and a p electron +1.", "The remaining notes are on the crystal's structure and ground state.", "Learned potentials relaxed some other structures of this formula and put them higher, and DFT didn't calculate them, so one may still be lower."]}, "run_times": {"this_property": ["r²SCAN+rVV10 single point with electric field gradients (24 atoms, 72 k-points): 17 s on 16 vCPUs (AMD EPYC).", "r²SCAN+rVV10 single point (24 atoms, 72 k-points): 18 s on 16 vCPUs (AMD EPYC).", "Together these used 9.3 vCPU-minutes."]}}